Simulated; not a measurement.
{"formula": "CaIrGaAl3", "space_group": "Pmma", "property": "Bader charges", "method": {"name": "r²SCAN, with Bader's analysis of the density", "program": "our DFT code", "known_error": "In our tests on over 100 crystals, our DFT code's and VASP's mean charges of an element differed by 0.01 e in the median, and by about 0.3 e at most, in perchlorates, where our DFT code's match a calculation with all the electrons."}, "notes": ["Sites are numbered by element in the order of the structure's list, and are given only where an element's atoms differ by 0.05 e or more.", "A Bader charge is not an oxidation state: in a salt it's usually smaller, and in an alloy it also counts how the atoms share the space.", "Our own script averages the atoms' charges, and gives any maximum of the density on a bond between two like atoms of a non-metal or metalloid to those atoms.", "Electrons between the atoms, as in an electride, count as an atom's unless the density has a maximum there.", "The values leave out spin–orbit coupling."], "values": {"mean_charges_e": {"Ca": 1.35, "Ir": -4.36, "Ga": -0.61, "Al": 1.21}, "charges_of_unlike_sites_e": {"Al1": 1.75, "Al2": 0.93}, "mean_basin_volumes_Å3": {"Ca": 13.9, "Ir": 37.4, "Ga": 21.1, "Al": 12.7}}, "structure": {"cell": {"a": 7.809, "b": 4.068, "c": 6.961}, "sites": [["Ca", "2e", 0.25, 0, 0.383], ["Ir", "2e", 0.25, 0, 0.8058], ["Ga", "2f", 0.25, 0.5, 0.0633], ["Al", "2a", 0, 0, 0], ["Al", "4j", 0.0696, 0.5, 0.6988]], "relaxed_in": "r²SCAN", "starting_structure": "a calculated one from the Open Quantum Materials Database"}, "ground_state": {"method": "r²SCAN", "program": "our DFT code", "energy_above_hull_meV_per_atom": 95, "magnetic_order": "none"}, "run_times": {"this_property": ["Our DFT code, r²SCAN single point with Bader charges (12 atoms, 400 k-points): 68 s on 4 vCPUs (Intel Xeon)."]}}